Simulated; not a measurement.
{"formula": "Sr2Bi2O2S3", "space_group": "C2/m", "property": "point defect", "of": {"defect": "Li on Sr's site"}, "method": {"name": "DD-RSH-CAM supercell at one k-point, with the atoms held where r²SCAN left them after a search in PBEsol, and corrected for its size", "program": "VASP 6.6.1, with our DFT code for the band gap and the permittivities, and pydefect 0.10.1 for the correction", "known_error": "Four deep acceptors' levels were 0.4 to 1.2 eV deeper than measured."}, "notes": ["Charges from +1 to −1 were calculated, in a supercell of 54 atoms whose images lie 10.0 Å apart. There, at one mean-value k-point, away from Γ, VASP relaxed nine defect structures with PBEsol, and then, with r²SCAN, the best at each charge that the defect held. A relaxation stops, often at its first step in the second functional, once it is predicted to gain under 4 meV more in the first or 8 meV in the second, and that gain is counted. One that runs out of steps may have up to 50 meV left. The size correction (after Kumagai and Oba) uses a static permittivity of 12 to 109 by axis.", "Only the nearest neighbours are listed, so longer bonds may be left out.", "The remaining notes are on the crystal's structure and ground state.", "Without spin–orbit coupling, the gap in r²SCAN of a compound of Pb, Bi or Po can be far wider than the real one, as it is in PbTe and Bi₂Te₃.", "With spin–orbit coupling a gap in r²SCAN is usually too narrow, so it needn't be nearer the real one than the gap without."], "caution": "Some of these results are doubtful; see the notes after them.", "values": {"host_band_gap_eV": 2.27, "stable_charges": [0, -1], "transition_levels": [{"charges": "0/-1", "above_valence_band_eV": 0.0, "below_conduction_band_eV": 2.27, "kind": "shallow acceptor"}]}, "structure": {"cell": {"a": 13.143, "b": 3.981, "c": 9.514, "beta": 124.19}, "sites": [["Sr", "4i", 0.0981, 0, 0.3913], ["Bi", "4i", 0.3079, 0, 0.8642], ["O", "4i", 0.313, 0, 0.6509], ["S", "2a", 0, 0, 0], ["S", "4i", 0.3705, 0, 0.2865]], "relaxed_in": "r²SCAN", "starting_structure": "a calculated one, made by putting other elements into a structure from the Materials Project or the Crystallography Open Database and relaxing it with the learned potential PET-OMat"}, "ground_state": {"method": "r²SCAN", "program": "our DFT code", "energy_above_hull_meV_per_atom": 0, "magnetic_order": "none"}, "notes_on_the_results": {"notes": ["VASP then ran DD-RSH-CAM on two of the defect's structures and on the perfect cell, with the atoms held. Those are the states that were stable in r²SCAN or might become so, and the hybrid hasn't tested any other charge. The valence-band top is the perfect cell's highest level, moved by r²SCAN's step from its k-point to the true top, and the gap of 2.3 eV is DD-RSH-CAM's by our DFT code. These values leave out spin–orbit coupling, which narrows the ground state's gap by 0.47 eV. DD-RSH-CAM's share of exact exchange falls from 100% at short range to 14% at long range, which is the inverse of the crystal's electronic permittivity, and is half way between at 0.4 Å.", "As the Fermi level rises through the gap, the defect's charge goes from 0 to −1. (0/−1) is shallow: no deeper state of its hole was found, and a hydrogen-like model with a calculated band mass of 0.56 free-electron masses binds it by under 0.01 eV. No positive state was found to be stable in the gap.", "Counting from the valence-band top, the study from r²SCAN's energies, in HSE06's gap of 2.1 eV, has (0/−1) shallow, under 0.01 eV from the valence-band top by a hydrogen-like model.", "At a charge of −1, it has 3 O at 1.97 to 2.01 Å and 1 S at 3.31 Å, where Sr had 3 O at 2.45 to 2.50 Å and 3 S at 3.18 to 3.25 Å (of which 2 S are now 4.12 Å away), and lies 0.9 Å off the site.", "In DD-RSH-CAM some of the charge is in a band at a charge of 0, so that state is left out.", "These further numbers aren't settled. A state at a charge of 0 isn't counted, since some of the charge is in a band. If it is counted, then by DD-RSH-CAM's own states, at 0 and −1, (0/−1) lies 0.05 eV above the valence-band top. The energy of so spread a hole depends on the cell. At its one k-point, the perfect crystal's highest filled level lies 0.36 eV below the valence-band top, and the hole gains up to 0.24 eV by exchange with itself.", "A shallow level's depth isn't the hybrid's own, since the model takes its mass and permittivity from the study in r²SCAN. In our tests on nine oxides of Zn, Cd or main-group metals, DD-RSH-CAM's gap was always wider than the measured one, by 0.7 eV on average. So this gap may be too wide, and levels may lie nearer one edge or both than is given."]}, "run_times": {"this_property": ["Our DFT code, r²SCAN DFPT permittivity and Born charges with their ground state (9 atoms, 81 k-points, further k-points of its own for the field's response): 38 s on 16 vCPUs (AMD EPYC).", "Our DFT code, RPA@r²SCAN dielectric matrix at one q-point with its ground state (9 atoms, 3 k-points, 859 empty bands, 150 eV screening cutoff): 15 s on 16 vCPUs (AMD EPYC).", "Our DFT code, DD-RSH-CAM single point (9 atoms, 54 k-points): 35 s on 16 vCPUs (Intel Xeon).", "Our DFT code, DD-RSH-CAM's screened stand-in single point with band energies (9 atoms, 54 k-points, bands at 4 k-points): 72 s on 16 vCPUs (Intel Xeon).", "Our DFT code, r²SCAN single point (9 atoms, 48 k-points): 7 s on 4 vCPUs (AMD EPYC).", "Our DFT code, HSE06 single point with band energies (9 atoms, 54 k-points, bands at 4 k-points): 1.7 min on 16 vCPUs (Intel Xeon).", "Our DFT code, r²SCAN single point with band energies (9 atoms, 108 k-points, bands at 4 k-points): 9 s on 4 vCPUs (Intel Xeon 6975P-C).", "Our DFT code, r²SCAN DFPT Γ-point phonons, permittivity and Born charges with their ground state (9 atoms, 81 k-points, further k-points of its own for the field's response): 54 s on 16 vCPUs (AMD EPYC).", "Our DFT code, r²SCAN DFPT Γ-point phonons with their ground state (9 atoms, 300 k-points): 41 s on 16 vCPUs (AMD EPYC).", "pydefect, finite-size charge corrections, 10 runs: 1 to 2 s each on 4 vCPUs, summing to 19 s.", "Its runs, timed or not, include those on the perfect crystal, and the semilocal search for the defect's structures."]}}